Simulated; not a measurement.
{"formula": "Ni2GeSi", "space_group": "P2_1/m", "property": "shifts of the vibrations at Γ with pressure", "method": {"name": "harmonic modes at Γ, from force constants by perturbation theory in r²SCAN, in cells with 2% less and more volume, with the shape and atoms relaxed", "program": "The DFT code, with our own scripts for the modes and their slopes", "known_error": "In our only test on a metal, Sb, the slope was nearly twice the measured one, while in 14 insulators without moments, half of 62 measured slopes, all under 10 cm⁻¹ per GPa, were met within 0.4."}, "notes": ["A Grüneisen parameter is −d ln ν/d ln V, and a slope is that times the frequency over the bulk modulus, both at zero pressure and 0 K.", "In our tests, two codes' Grüneisen parameters differed by up to 0.15 for lines above 170 cm⁻¹, and mostly by up to 0.4 for those from 90 to 150, and none under 90 was compared. For a line near 90 cm⁻¹ that pressure softens fast, they were −5.9 and −4.4.", "The cell's angles change too, so the axes' changes needn't add up to the volume's.", "The k-points can move a metal's low modes far: in our tests a denser mesh raised one by half in one metal, and made a large imaginary one real in another."], "caution": "Some of these results are doubtful; see the notes after them.", "values": {"highest_mode_slope_cm-1_per_GPa": 3.1, "highest_mode_gruneisen_parameter": 1.29, "least_gruneisen_parameter_of_modes_from_50_cm-1": 1.29, "modes": [{"frequency_cm-1": 127, "symmetry": "Bg", "allowed_in": "Raman", "gruneisen_parameter": 1.5, "slope_cm-1_per_GPa": 1.2, "kinetic_energy_and_motion": "Ni 50%, Ge 42%"}, {"frequency_cm-1": 162, "symmetry": "Bu", "allowed_in": "infrared", "gruneisen_parameter": 1.6, "slope_cm-1_per_GPa": 1.6, "kinetic_energy_and_motion": "Ge 57%, Ni 35%; stretches Ni–Ge"}, {"frequency_cm-1": 162, "symmetry": "Ag", "allowed_in": "Raman", "gruneisen_parameter": 1.5, "slope_cm-1_per_GPa": 1.5, "kinetic_energy_and_motion": "Ge 73%, Ni 26%"}, {"frequency_cm-1": 165, "symmetry": "Au", "allowed_in": "infrared", "gruneisen_parameter": 2.0, "slope_cm-1_per_GPa": 2.1, "kinetic_energy_and_motion": "Ni 89%"}, {"frequency_cm-1": 172, "symmetry": "Ag", "allowed_in": "Raman", "gruneisen_parameter": 1.91, "slope_cm-1_per_GPa": 2.0, "kinetic_energy_and_motion": "Ge 53%, Ni 41%"}, {"frequency_cm-1": 181, "symmetry": "Bg", "allowed_in": "Raman", "gruneisen_parameter": 2.7, "slope_cm-1_per_GPa": 3.0, "kinetic_energy_and_motion": "Ni 79%"}, {"frequency_cm-1": 186, "symmetry": "Bu", "allowed_in": "infrared", "gruneisen_parameter": 1.48, "slope_cm-1_per_GPa": 1.7, "kinetic_energy_and_motion": "Ni 88%"}, {"frequency_cm-1": 202, "symmetry": "Ag", "allowed_in": "Raman", "gruneisen_parameter": 1.64, "slope_cm-1_per_GPa": 2.0, "kinetic_energy_and_motion": "Ni 91%"}, {"frequency_cm-1": 208, "symmetry": "Au", "allowed_in": "infrared", "gruneisen_parameter": 1.92, "slope_cm-1_per_GPa": 2.5, "kinetic_energy_and_motion": "Ge 59%, Ni 32%; stretches Ni–Ge"}, {"frequency_cm-1": 232, "symmetry": "Bg", "allowed_in": "Raman", "gruneisen_parameter": 2.22, "slope_cm-1_per_GPa": 3.2, "kinetic_energy_and_motion": "Ni 52%, Ge 43%; stretches Ni–Ge"}, {"frequency_cm-1": 236, "symmetry": "Bu", "allowed_in": "infrared", "gruneisen_parameter": 1.54, "slope_cm-1_per_GPa": 2.3, "kinetic_energy_and_motion": "Ni 62%, Ge 32%; stretches Ni–Ge"}, {"frequency_cm-1": 237, "symmetry": "Ag", "allowed_in": "Raman", "gruneisen_parameter": 1.79, "slope_cm-1_per_GPa": 2.6, "kinetic_energy_and_motion": "Ni 77%; stretches Ni–Ge"}, {"frequency_cm-1": 243, "symmetry": "Ag", "allowed_in": "Raman", "gruneisen_parameter": 1.98, "slope_cm-1_per_GPa": 3.0, "kinetic_energy_and_motion": "Ni 87%; stretches Ni–Ge"}, {"frequency_cm-1": 268, "symmetry": "Ag", "allowed_in": "Raman", "gruneisen_parameter": 1.88, "slope_cm-1_per_GPa": 3.1, "kinetic_energy_and_motion": "Ni 48%, Ge 46%; stretches Ni–Ge"}, {"frequency_cm-1": 277, "symmetry": "Bu", "allowed_in": "infrared", "gruneisen_parameter": 1.81, "slope_cm-1_per_GPa": 3.1, "kinetic_energy_and_motion": "Ni 57%, Ge 41%; stretches Ni–Ge"}, {"frequency_cm-1": 289, "symmetry": "Bu", "allowed_in": "infrared", "gruneisen_parameter": 1.67, "slope_cm-1_per_GPa": 3.0, "kinetic_energy_and_motion": "Si 68%, Ni 31%; stretches Ni–Si"}, {"frequency_cm-1": 315, "symmetry": "Au", "allowed_in": "infrared", "gruneisen_parameter": 1.63, "slope_cm-1_per_GPa": 3.2, "kinetic_energy_and_motion": "Si 74%, Ni 25%; stretches Ni–Si"}, {"frequency_cm-1": 318, "symmetry": "Ag", "allowed_in": "Raman", "gruneisen_parameter": 1.92, "slope_cm-1_per_GPa": 3.8, "kinetic_energy_and_motion": "Si 80%, Ni 18%; stretches Ni–Si"}, {"frequency_cm-1": 322, "symmetry": "Bg", "allowed_in": "Raman", "gruneisen_parameter": 2.02, "slope_cm-1_per_GPa": 4.0, "kinetic_energy_and_motion": "Si 80%, Ni 19%; stretches Ni–Si"}, {"frequency_cm-1": 389, "symmetry": "Ag", "allowed_in": "Raman", "gruneisen_parameter": 1.37, "slope_cm-1_per_GPa": 3.3, "kinetic_energy_and_motion": "Si 87%; stretches Ni–Si"}, {"frequency_cm-1": 391, "symmetry": "Bu", "allowed_in": "infrared", "gruneisen_parameter": 1.29, "slope_cm-1_per_GPa": 3.1, "kinetic_energy_and_motion": "Si 81%, Ni 19%; stretches Ni–Si"}], "bulk_modulus_GPa": 161, "percent_change_of_axes_for_1_percent_of_volume": {"a": 0.24, "b": 0.31, "c": 0.45}}, "structure": {"cell": {"a": 5.214, "b": 3.381, "c": 5.72, "beta": 90.08}, "sites": [["Ni", "2e", 0.001, 0.25, 0.2977], ["Ni", "2e", 0.5109, 0.25, 0.1806], ["Ge", "2e", 0.6874, 0.25, 0.588], ["Si", "2e", 0.1834, 0.25, 0.9211]], "relaxed_in": "r²SCAN", "starting_structure": "an ordered model of a disordered alloy, made by putting other elements into a structure from the Materials Project or the Crystallography Open Database and relaxing it with the learned potential PET-OMat"}, "ground_state": {"method": "r²SCAN", "program": "dft", "energy_above_hull_meV_per_atom": 33, "magnetic_order": "none"}, "notes_on_the_results": {"notes": ["If it's really a metal, free electrons largely hide the infrared lines.", "A separate calculation of its harmonic spectrum, by frozen waves, found no imaginary mode at its own wavevectors."]}, "run_times": {"this_property": ["r²SCAN relaxation in a fixed cell, 7 runs (8 atoms, 840 k-points): from 13 s (2 steps) to 21 s (4 steps) on 16 vCPUs (AMD EPYC), summing to 2.0 min.", "r²SCAN DFPT Γ-point phonons with their ground state, 3 runs (8 atoms, 840 k-points): 19 to 25 min each on 16 vCPUs (AMD EPYC), summing to 66 min.", "Together these used 18 vCPU-hours."]}}